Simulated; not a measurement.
{"formula": "Ba3Mn1.5V0.5O8", "space_group": "R-3m", "property": "random alloy", "of": {"alloy": "Ba3(Mn1-xVx)2O8", "x": 0.25}, "method": {"name": "r²SCAN+U (U = 1.7 eV on Mn and 1 eV on V) on a special quasirandom cell of 104 atoms, at 0 K and without the entropy of mixing; the gap is HSE06's without spin–orbit coupling, from that cell's highest filled level to its lowest empty one", "program": "The DFT code, and icet 4.0 for the arrangement", "known_error": "In our tests on 44 magnetic insulators of 3d metals, HSE06 missed the measured gap, mostly an edge of absorption, by 0.7 eV on average, and was usually too wide."}, "notes": ["The gap is that of one small arrangement, whose outermost levels may lie on a few atoms, so it can differ in a larger cell.", "In our tests two codes' mixing energies differed by up to 1.3 meV per atom, which here would be 0.05 eV in the interaction parameter.", "r²SCAN+U can choose the wrong magnetic order for an end member, or give one to a crystal that really has none.", "The cell holds only 4 V atoms, so it is a rough stand-in for a random alloy.", "The distances are means over each shared site's 4 nearest atoms.", "The formation energy is relative to bcc Ba, Mn's fitted energy, V's fitted energy and O₂'s fitted energy."], "values": {"band_gap_eV": 3.52, "mixing_energy_meV_per_atom": 0.1, "interaction_parameter_eV_per_shared_site": 0.005, "formation_energy_eV_per_atom": -2.612, "net_spin_moment_μB_per_atom": 0.0, "mean_sizes_of_spin_moments_in_atomic_spheres_μB": {"Mn": 1.53}, "density_g_per_cm3": 5.29, "volume_Å3_per_atom": 15.65, "volume_above_vegards_law_percent": 0.0, "mean_nearest_neighbour_distances_Å": {"Mn–O": 1.69, "V–O": 1.71}}, "structure": {"cell": {"a": 5.737, "c": 21.413}, "sites": [["Ba", "3a", 0, 0, 0], ["Ba", "6c", 0, 0, 0.2064], [{"Mn": 0.75, "V": 0.25}, "6c", 0, 0, 0.4071], ["O", "6c", 0, 0, 0.3287], ["O", "18h", 0.1608, 0.8392, 0.5657]], "relaxed_in": "r²SCAN+U", "starting_structure": "one between the relaxed Ba3Mn2O8 and Ba3V2O8, both begun in the structure of Ba3Mn2O8, which is a measured one from the Crystallography Open Database"}, "ground_state": {"method": "r²SCAN+U", "program": "dft", "energy_above_hull_meV_per_atom": 0}, "notes_on_the_results": {"notes": ["The cell's spins were started in the antiferromagnetic order that was found for Ba3Mn2O8, with its ions' orbitals filled as in the end members. No other start was tried, so a lower state may exist, and a real alloy's spins may be disordered. The mixing energy is taken from each end member's own lowest state, which for Ba3V2O8 has no moments.", "The structure is the supercell's average, in Ba3Mn2O8's symmetry, and the atoms lie up to 0.03 Å from its sites. A learned potential took the relaxation's first steps, and DFT finished it."]}, "run_times": {"this_property": ["r²SCAN+U single point, 11 runs: from 7 s (13 atoms, 36 k-points, spin-polarised, light settings) to 54 s (13 atoms, 196 k-points, spin-polarised) on 4 vCPUs, summing to 4.2 min.", "r²SCAN+U single point, 4 runs (26 atoms, 32 k-points, spin-polarised, light settings): 8 to 10 s each on 16 vCPUs, summing to 37 s.", "r²SCAN+U search for the lowest filling of the orbitals, 2 runs (13 atoms, 16 k-points, spin-polarised, light settings): 10 to 17 s each on 4 vCPUs (Intel Xeon).", "r²SCAN+U relaxation (13 atoms, 4×4×4 k-mesh, spin-polarised, 5 steps): 30 s on 4 vCPUs (Intel Xeon Platinum 8488C).", "r²SCAN+U single point with band energies, 3 runs (13 atoms, 196 k-points, spin-polarised): from 33 s (bands at 48 k-points) to 62 s (bands at 50 k-points) on 4 vCPUs, summing to 2.2 min.", "The learned potential PET-OMat, first guess at the structure, which DFT may not use (13 atoms): 8 s on 4 vCPUs (Intel Xeon).", "r²SCAN+U single point, 2 runs (13 atoms): 9 s (50 k-points, spin-polarised) and 13 s (196 k-points) on 4 vCPUs (AMD EPYC).", "r²SCAN+U single point (104 atoms, 32 k-points, spin-polarised): 6.2 min on 16 vCPUs (AMD EPYC).", "r²SCAN+U relaxation (13 atoms, 50 k-points, 6 steps): 13 s on 4 vCPUs (AMD EPYC).", "r²SCAN+U relaxation (104 atoms, 8 k-points, spin-polarised, 5 steps): 3.9 min on 16 vCPUs (AMD EPYC).", "r²SCAN+U single point with band energies, 3 runs (13 atoms, 196 k-points): from 12 s (bands at 29 k-points) to 13 s (bands at 38 k-points) on 4 vCPUs (AMD EPYC), summing to 38 s.", "r²SCAN+U single point with band energies, 2 runs (104 atoms, 32 k-points, spin-polarised): 9.3 min (bands at 30 k-points) and 13 min (bands at 52 k-points) on 16 vCPUs (AMD EPYC).", "The learned potential PET-OMat, relaxations of the shaken end members, with the choice of their supercell (104 atoms): 2.2 min on 4 vCPUs (AMD EPYC).", "icet and the learned potential PET-OMat, search for a special quasirandom structure, and its relaxation to start DFT from (104 atoms): 84 s on 4 vCPUs (AMD EPYC).", "HSE06 single point with band energies (104 atoms, 4 k-points, bands at 1 k-point, spin-polarised): 3.8 min on 32 vCPUs (AMD EPYC).", "Together these used 12 vCPU-hours.", "Its runs, timed or not, include those on its pure end members."]}}